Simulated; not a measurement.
{"formula": "Cs2HgB9Se9", "space_group": "P-1", "property": "orbital make-up of the electronic states", "method": {"name": "r²SCAN, with Löwdin's projections of the states", "program": "our DFT code", "known_error": "In our tests on 61 crystals, our DFT code and VASP agreed within 0.05 eV on a centre and 1 point on a share nine times in ten, but another choice of orbitals often changes a share by 10 to 60% of itself, and typically moves a centre by 0.1 eV, or by 0.3 for an early metal's d and 0.7 for a metal's p."}, "notes": ["Our DFT code projects the states on free atoms' orbitals, made orthogonal by Löwdin's method, and our own script averages over energy, so counts and shares are approximate.", "A shell's centre is the mean energy of the middle 80% of its filled states, over all its element's atoms, and its marks are the means around their 10% and 90% points. Its count includes its share of the bonds, so a formally empty shell has one too.", "Energies are from the valence-band top, and states are counted down to −17 eV. A shell may have gaps between its marks, so its centre is a mean and needn't be a level. Weight in a distant band can pull a mark far out, and the centre too.", "The shares of the highest filled and the lowest empty state are means over any states that are degenerate with them. Those within 0.3 eV can differ, since a flatter band nearby can outweigh that state.", "The empty d shell of Cs isn't projected on, so the other atoms' shares take in part of that weight.", "These states are calculated without spin–orbit coupling, which would split Cs 5p, Hg 5d and Se 4p.", "The remaining notes are on the crystal's structure and ground state.", "The gap in r²SCAN is typically 20 to 30% too narrow, by our tests."], "caution": "Some of these results are doubtful; see the notes after them.", "values": {"filled_shells": {"Cs 5p": {"electrons_per_atom": 6.0, "centre_eV": -7.93, "lower_mark_eV": -8.0, "upper_mark_eV": -7.8}, "Hg 5d": {"electrons_per_atom": 9.9, "centre_eV": -6.23, "lower_mark_eV": -6.8, "upper_mark_eV": -5.3}, "B 2p": {"electrons_per_atom": 2.3, "centre_eV": null, "lower_mark_eV": null, "upper_mark_eV": -1.8}, "Se 4p": {"electrons_per_atom": 4.4, "centre_eV": -2.29, "lower_mark_eV": -5.8, "upper_mark_eV": -0.4}}, "shares_within_0.3_eV_of_the_valence_band_top_percent": {"Se 4p": 93, "B 2p": 3, "Hg 5d": 2, "the rest": 2}, "shares_within_0.3_eV_of_the_conduction_band_bottom_percent": {"Se 4p": 39, "B 2p": 14, "Hg 5d": 1, "the rest": 46}, "shares_of_the_highest_filled_state_percent": {"Se 4p": 97, "B 2p": 1, "the rest": 1}, "shares_of_the_lowest_empty_state_percent": {"Se 4p": 38, "B 2p": 10, "Hg 5d": 1, "the rest": 51}}, "structure": {"cell": {"a": 10.106, "b": 10.971, "c": 11.26, "alpha": 101.94, "beta": 90.06, "gamma": 116.28}, "sites": [["Cs", "2i", 0.1824, 0.3475, 0.0186], ["Cs", "2i", 0.2074, 0.8319, 0.496], ["Hg", "2i", 0.3251, 0.3132, 0.5841], ["B", "2i", 0.255, 0.0906, 0.2813], ["B", "2i", 0.2561, 0.5838, 0.7906], ["B", "2i", 0.3406, 0.8773, 0.9134], ["B", "2i", 0.3405, 0.0069, 0.0387], ["B", "2i", 0.3835, 0.8738, 0.0655], ["B", "2i", 0.4214, 0.0562, 0.9046], ["B", "2i", 0.4378, 0.7285, 0.2372], ["B", "2i", 0.4874, 0.0475, 0.1494], ["B", "2i", 0.4875, 0.8397, 0.9491], ["Se", "2i", 0.1357, 0.128, 0.4032], ["Se", "2i", 0.1383, 0.3959, 0.6962], ["Se", "2i", 0.1666, 0.0247, 0.1104], ["Se", "2i", 0.1682, 0.7143, 0.8069], ["Se", "2i", 0.2656, 0.7257, 0.1543], ["Se", "2i", 0.3598, 0.1431, 0.7889], ["Se", "2i", 0.4011, 0.6034, 0.345], ["Se", "2i", 0.4506, 0.1064, 0.3216], ["Se", "2i", 0.4502, 0.6434, 0.8763]], "relaxed_in": "r²SCAN", "starting_structure": "a measured one from the Crystallography Open Database"}, "ground_state": {"method": "r²SCAN", "program": "our DFT code", "energy_above_hull_meV_per_atom": 0, "magnetic_order": "none"}, "notes_on_the_results": {"notes": ["Part of B 2p lies far down, among the s bands, which pull its lower mark down to −13.1 eV, and can pull its centre too, which comes out at −5.61 eV, so neither is given as a value.", "The highest energy at which Cs 5p holds most of the states is −7.83 eV, and the next band begins 0.40 eV above that.", "The rest of the states lies in shells that aren't named, such as most elements' outer s, or in no orbital, as between the atoms. At the conduction-band bottom it is so large that the named shells are a poor description. Most metals' empty p shells aren't projected on, so their neighbours' counts and shares take in part of that weight.", "The remaining notes are on the crystal's structure and ground state.", "Its volume ends 5% larger than in the measured structure from which it began, which is beyond the usual error."]}, "run_times": {"this_property": ["Our DFT code, r²SCAN single point with density of states (42 atoms, 3×3×3 k-mesh, 180-point k-mesh for the density of states): 5.3 min on 16 vCPUs (AMD EPYC)."]}}